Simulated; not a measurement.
{"step": "AlH3F* + TiF3* → TiHF3* + AlH2F*", "face": "Al₃Ti(110)", "about": "Part of a network of reactions for the thermal atomic layer deposition of Al3Ti on itself. The slab was cut from the crystal at rev-vdW-DF2's lattice (a = 3.833, c = 8.610 Å), and is 8.1 Å thick, with its lowest 57% of atoms held and Al outermost. In rev-vdW-DF2 it had the lowest surface energy of 23 endings of 9 low-index faces that aren't polar, each in its smallest cell, at chemical potentials midway between those of the film's equilibria with its two neighbouring solids. In rev-vdW-DF2's tests of this slab with Cl, CO and an adatom, a finer k-mesh than the energies' moved an energy of adsorption by up to 0.03 eV (1.9%), a wider cell (where the site was the same) by 0.007 eV (0.5%), and more held layers by 0.07 eV (4.5%), where the percentages are of those energies' mean size.", "method": "Plane-wave PAW DFT in our DFT code. rev-vdW-DF2 made the structures and vibrations, from starts that learned potentials proposed, and r²SCAN+rVV10, optB88-vdW and RPBE are single points on those structures. optB88-vdW is close kin to rev-vdW-DF2, so their agreement shows little, and RPBE has no dispersion, so it binds large fragments too weakly. A star marks what is adsorbed. Each fragment is alone in its cell on a clean face, where a film that grows is crowded and rough. Energies are electronic, with no zero-point energy unless they say so. The slab is Al66Ti18, with its lowest 48 atoms held, in a cell of 1.40 nm² by 25 Å, with a dipole correction. Its k-mesh is 2×2 shifted for structures and 3×3 shifted for energies, which are extrapolated from a Gaussian smearing of 0.2 eV. Each energy had a search for lower electronic states. rev-vdW-DF2's also tested for a magnet, and the other methods have spin only where it found one. Wavenumbers are with the slab held still, so by the reduced mass the stretch of a bond to one of its atoms is too low, by up to about half where that atom is much the lighter. Reactants and products are each at their lowest found, and apart, from runs that aren't among those timed here. Atoms count as bonded within 1.22 times the sum of their covalent radii plus 0.1 Å, and hollows of different stacking aren't told apart.", "search": "The learned potential PET-MAD began 18 scans and 40 guesses with the bonds half made, and refined the lowest, which it also tried at 24 other places. Another learned potential climbed from 32 copies of the lowest tops. DFT tried 1 of the lowest paths, and a lower one may exist. Moves between sites and conformers are taken to be faster than the step. One calculator jumped between all these structures, which is the likely cause of any warning on its trajectory's energy.", "known_errors": ["Against 15 barriers of small molecules on Ru, Rh, Ir and NiAl, derived from measurements (three are those of functionals that match molecular beams, one of them RPBE), the mean absolute error was 0.41 eV (46% of the mean size) in rev-vdW-DF2, 0.50 (55%) in r²SCAN+rVV10, 0.35 (39%) in optB88-vdW and 0.16 (18%) in RPBE. On average rev-vdW-DF2 put the 7 from the gas 0.56 eV (77%) too low, the 5 splittings on the surface 0.29 eV (31%) too low and the 3 recombinations 0.28 eV (22%) too high. In rev-vdW-DF2, 29 differences between them of over 0.2 eV (0.87 on average) were 58% off, and 86% had the right sign. So rev-vdW-DF2 missed our pass mark (0.2 eV and 25%, with differences under 50% off and 85% right in sign). RPBE met it. Trends between faces are barely tested. No measured case had a halogen, a precursor or a large ligand, or was on Mo or a silicide.", "In all 26 whole reactions that were checked against tabulated enthalpies (of metal halides, carbonyls and RuO₄), all four methods put the way from the gaseous precursor to the film too far uphill, by a mean 1.6 to 1.9 eV a molecule (47% to 57% of the mean size). Their spread doesn't show this error, and how it's shared among the steps is unknown.", "A random 162 steps were searched again on PET-MAD alone, about three times as hard and from another seed. In rev-vdW-DF2 its top was over 0.1 eV lower (about 14% of a typical barrier) in 24, and that much higher in 11. Only 10 of the lower ones were converged saddles that lead to the products, and those were at most 0.5 eV lower.", "As a test of the program alone, VASP made r²SCAN+rVV10 single points on the same structures for 1099 steps of smaller fragments without spin. Its barriers differed from our DFT code's by a mean 0.004 eV (0.6% of their mean size), and by at most 0.03."], "outcome": "The top is a saddle that was converged on DFT's forces, with a negative curvature along its mode. DFT relaxations from its two sides gave the structures before and after it. Those could stop at 0.05 eV/Å, so either may be a shelf and no true minimum.", "top_above_the_reactants_eV": {"rev-vdW-DF2": 0.29, "r²SCAN+rVV10": 0.42, "optB88-vdW": 0.31, "RPBE": 0.26, "range": "0.16 eV, 50% of their mean size (0.13 eV without RPBE)"}, "reaction_energy_eV": {"rev-vdW-DF2": -0.62, "r²SCAN+rVV10": -0.53, "optB88-vdW": -0.64, "RPBE": -0.66, "range": "0.13 eV, 21% of their mean size (0.11 eV without RPBE)", "signs": "agree"}, "rates": {"about": "By transition-state theory, at kT/h over the highest in free energy of the top and the two sides, with no tunnelling, diffusion or count of equivalent paths. Where two fragments meet, a constant is per site, and is to be multiplied by both coverages. The adsorbate's atoms vibrate harmonically on a rigid slab, with imaginary modes and those under 50 cm⁻¹ raised to that, which understates the entropy of what is loosely bound.", "°C": [200, 300, 400], "forward": {"rev-vdW-DF2_zero_point_change_to_the_top_eV": -0.05, "rev-vdW-DF2_prefactor_over_the_top_at_300_°C_per_s": "3.3e+12", "log10_rate_constant_per_s": {"rev-vdW-DF2": [9.9, 10.4, 10.7], "r²SCAN+rVV10": [8.5, 9.2, 9.7], "optB88-vdW": [9.7, 10.2, 10.6], "RPBE": [10.2, 10.6, 10.9], "range": [1.7, 1.4, 1.2], "range_without_RPBE": [1.4, 1.2, 1.0]}}, "backward": {"rev-vdW-DF2_zero_point_change_to_the_top_eV": -0.07, "rev-vdW-DF2_prefactor_over_the_top_at_300_°C_per_s": "6.8e+12", "log10_rate_constant_per_s": {"rev-vdW-DF2": [3.9, 5.5, 6.6], "r²SCAN+rVV10": [3.4, 5.1, 6.3], "optB88-vdW": [3.4, 5.1, 6.3], "RPBE": [3.8, 5.4, 6.6], "range": [0.5, 0.4, 0.3], "range_without_RPBE": [0.5, 0.4, 0.3]}}}, "in_rev-vdW-DF2": {"apart": {"AlH3F*": "Al to 2 Al and 1 Ti; F to 1 Al; H to 1 Al; H to 1 Al and 1 Ti", "TiF3*": "Ti to 4 Al and 1 Ti; F to 1 Al (×3)", "AlH2F*": "Al to 4 Al and 1 Ti; F to 1 Al; H to 1 Al", "TiHF3*": "Ti to 4 Al and 1 Ti; F to 1 Al (×3); H to 1 Al"}, "along_the_path": {"before": {"eV_against_the_top_on_the_structures_mesh": -0.01, "parting_Al1–H3_Å": 1.91, "forming_H3–Ti6_Å": 3.36, "bonded": "Al to 4 Al and 1 Ti; F to 1 Al (×4); H to 1 Al (×3); Ti to 4 Al and 1 Ti"}, "top": {"eV_against_the_top_on_the_structures_mesh": 0.0, "parting_Al1–H3_Å": 2.12, "forming_H3–Ti6_Å": 3.09, "bonded": "Al to 4 Al and 1 Ti; F to 1 Al (×4); H to 1 Al (×3); Ti to 4 Al and 1 Ti"}, "after": {"eV_against_the_top_on_the_structures_mesh": -0.87, "parting_Al1–H3_Å": 3.58, "forming_H3–Ti6_Å": 1.89, "bonded": "Al to 2 Al and 1 Ti; F to 1 Al (×4); H to 1 Al (×2); Ti to 4 Al and 1 Ti"}}, "at_the_top": {"bonds_to_the_slab_Å": {"Al1–Ti(s)": [2.68], "Al1–Al(s)": [2.69, 2.72, 2.76, 2.8], "F2–Al(s)": [1.98], "H3–Al(s)": [1.71], "H4–Al(s)": [1.88], "H5–Al(s)": [1.78], "Ti6–Ti(s)": [2.58], "Ti6–Al(s)": [2.84, 2.85, 2.86, 2.99], "F7–Al(s)": [1.88], "F8–Al(s)": [1.92], "F9–Al(s)": [1.89]}, "own_bonds_Å": {"Al1–F2": 1.84, "Al1–H4": 1.75, "Al1–H5": 1.82, "Ti6–F7": 1.99, "Ti6–F8": 1.97, "Ti6–F9": 1.98}, "bader_charge_e": -3.24, "bader_charges_e": {"Al1": 1.45, "F2": -0.96, "H3": -0.76, "H4": -0.81, "H5": -0.81, "Ti6": 1.19, "F7": -0.85, "F8": -0.84, "F9": -0.85}, "work_function_eV": {"clean": 4.3, "with_it": 4.48}, "d_band_centre_of_the_bonded_atoms_when_clean_eV": 1.23, "largest_move_of_a_slab_atom_Å": 0.19, "wavenumbers_cm-1": "267i 113 121 142 150 155 189 199 203 214 244 271 287 312 321 419 431 478 486 534 588 733 783 1042 1186 1270 1386", "structure_Å": "Al1 0.00 0.00 1.26; F2 1.28 -1.17 1.87; H3 1.32 1.62 1.66; H4 -1.09 1.25 1.79; H5 -1.20 -1.29 1.71; Ti6 2.84 4.28 1.32; F7 4.13 5.72 1.82; F8 1.46 5.59 1.82; F9 3.99 2.76 1.84; Ti(s) 0.09 -0.03 -1.42; Al(s) -1.32 -2.09 0.11; Al(s) 1.41 2.01 0.00; Al(s) 1.50 -2.07 0.12; Al(s) -1.33 2.03 0.09; Ti(s) 2.79 4.25 -1.26; Al(s) 4.23 6.43 0.09; Al(s) 4.19 2.09 0.08; Al(s) 1.36 6.38 0.08"}}, "doubts": ["Some of these results are doubtful; see the notes after them."], "notes_on_the_results": {"doubts": ["TiF3* has a moment in r²SCAN+rVV10 that differs from rev-vdW-DF2's by over 2 μB, so that energy may include the slab's own magnetism."]}, "run_times": ["a search for a fragment's poses with the learned potential PET-MAD (89 atoms): 235 s on 16 vCPUs (Intel Xeon).", "a search for a step's saddles with the learned potential PET-MAD (93 atoms): 3,370 s on 16 vCPUs (Intel Xeon).", "rev-vdW-DF2 search for a saddle and its ends in our DFT code, with the learned potential PET-MAD choosing the steps (93 atoms): 350 s on 16 vCPUs (AMD EPYC).", "rev-vdW-DF2 relaxation of a slab in our DFT code (84 atoms): 22 s on 16 vCPUs (AMD EPYC).", "rev-vdW-DF2 single point on a slab in our DFT code, with a search for lower electronic states, 3 runs (84 to 93 atoms): 16 to 261 s each on 16 vCPUs (AMD EPYC).", "r²SCAN+rVV10 single point on a slab in our DFT code, with a search for lower electronic states, 2 runs (84 to 93 atoms): 87 to 188 s each on 16 vCPUs (AMD EPYC, Intel Xeon).", "optB88-vdW single point on a slab in our DFT code, with a search for lower electronic states, 2 runs (84 to 93 atoms): 23 to 36 s each on 16 vCPUs (AMD EPYC).", "RPBE single point on a slab in our DFT code, with a search for lower electronic states, 2 runs (84 to 93 atoms): 21 to 27 s each on 16 vCPUs (AMD EPYC).", "searches for saddles and their ends with a learned potential, and not DFT (93 atoms): 30 s on one shared H100.", "rev-vdW-DF2 force constants of an adsorbate by finite differences in our DFT code, 2 runs (93 atoms): 252 to 334 s each on 16 vCPUs (AMD EPYC)."]}